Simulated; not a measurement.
{"property": "adsorption energy", "adsorbate": "HCl", "adsorbate_name": "hydrogen chloride", "adsorbate_formula": "HCl", "surface": "bare amorphous HfO₂", "series": ["Adsorption of the hydrides of Si, P, S and Cl on bare amorphous HfO₂, changing the element", "Adsorption of the hydrogen halides on bare amorphous HfO₂, changing the halogen", "Adsorption of HCl on bare HfO₂, changing its form and face", "Adsorption of HCl on amorphous HfO₂, changing how the surface is ended"], "definition": "The energy of the slab with one adsorbate, less those of the relaxed clean slab and the free adsorbate, so that a negative one means binding. It has no zero-point, thermal or spin–orbit term.", "method": "Plane-wave PAW DFT, with a dipole correction and Gaussian smearing of 0.01 eV, extrapolated to none. r²SCAN+rVV10 relaxed the slabs at a cutoff of 570 eV with the Γ point. rev-vdW-DF2, RPBE-D3, HSE06-D3 and ωB97M-V are self-consistent single points on those structures, at 510 eV (570 for ωB97M-V). D3 is the dftd3 library's, with zero damping for RPBE and Becke–Johnson damping for HSE06. The free adsorbate is in a box, at Γ. The DFT code's cutoffs are the middle of a smooth edge, and its single points have its search for lower electronic states. The slab's runs have no spin, and that with the adsorbate was tested for a magnetic state.", "slab": "The slab was cut from a glass that the learned potential PET-MAD-S 1.6 quenched from the melt, and that r²SCAN+rVV10 relaxed to zero stress. Its lower part is held, and carries three split water molecules. That potential placed the water, and annealed the slab, and r²SCAN+rVV10 then chose among several forms. Its cell has 59 O, 28 Hf and 6 H, and one adsorbate on one side, which is 0.84 per nm².", "search": "The learned potential PET-MAD with D3 proposed poses from 80 starts and 24 further moves, and a second search proposed other sites for a product. DFT took a few steps in 16 trials, and went on to relax 8. The search was for the whole molecule, and didn't look for its reactions, whose products may lie much lower. Whichever whole structure was lowest was relaxed further, with a tolerance of 0.005 eV/Å, and 1 that then reacted was dropped, with any similar ones. Starts were put in contact, so a barrier may lie between the gas and a structure here.", "known_errors": "Against 25 measured energies of small molecules on bare MgO, TiO₂ and ZnO, r²SCAN+rVV10 passed our check. It missed them by 0.12 eV on average (20% of their mean), always binding too strongly, and changes between like cases by 0.08 eV (23%). The other methods' errors in the energies were 9% in rev-vdW-DF2, 17% in RPBE-D3, 24% in HSE06-D3 and 19% in ωB97M-V. None of those adsorbates had Cl, so this case counts as unchecked. In 76 adsorptions of molecules on silicon and, less often, its oxide and nitride, mostly weak ones, the mean differences from our values corrected to CCSD(T) were 8% (0.05 eV) for r²SCAN+rVV10, 10% for rev-vdW-DF2, 12% for ωB97M-V, 15% for RPBE-D3 and 17% for HSE06-D3. In 70 random cases, two searches that were at least as thorough as this one differed by over 0.05 eV in five (by up to 1.2 eV, or about 50%), and in a sixth only one of them found a minimum with the molecule whole. So a lower structure is missed in a few per cent or more. In 25 cases, 1.3 to 2 times the area moved the energy by 0.02 eV on average (1%), and 0.19 at most. In 27 cases on nine crystalline faces, a slab half as thick again moved it by 0.01 eV on average (1%) and 0.08 at most, but on rutile TiO₂(110) the thickness moved it by up to 0.3 eV (12%). ", "notes": ["This is one patch of 1.2 nm² of one glass, whose sites differ from each other and from other patches'."], "adsorption_energy_eV": {"r²SCAN+rVV10": -0.43, "rev-vdW-DF2": -0.34, "RPBE-D3": -0.33, "HSE06-D3": -0.46, "ωB97M-V": -0.36}, "agreement": "The 5 functionals agree on the sign. They span 0.13 eV, or 30% of r²SCAN+rVV10's value.", "lower_product_from_another_start": {"about": "So in r²SCAN+rVV10 the whole adsorbate is at best metastable. The barrier to this wasn't calculated and may be high, and other products may lie lower.", "binding": "It is split into Cl (bonded to the surface's Hf) and H (bonded to the surface's O). Within the adsorbate 1 Cl–H bond opened.", "energy_from_the_same_zero_eV": {"r²SCAN+rVV10": -2.73, "rev-vdW-DF2": -2.42, "RPBE-D3": -2.21, "HSE06-D3": -2.79, "ωB97M-V": -2.8}}, "in_r²SCAN+rVV10": {"geometry": {"about": "A bond here is a distance within 0.4 Å of the sum of two covalent radii, or 0.3 Å with H, and a partial one within about 0.7 Å.", "binding": "Its Cl is near enough to the surface's Hf for a long or partial bond. It donates 1 hydrogen bond.", "bonds_to_the_surface": {"adsorbate Cl to surface Hf (which had bonds to 7 O)": {"ang": [3.36], "bond_index_ICOBI": [null]}}, "hydrogen_bonds_ang": [{"adsorbate Cl–H···O": 1.64}], "height_of_its_lowest_Cl_over_the_outermost_O_ang": 1.02, "its_most_changed_bonds_free_and_adsorbed_ang": {"Cl–H": [[1.278, 1.341]]}, "largest_move_in_the_slab_but_for_H_ang": {"O": 0.05}, "shortest_distance_to_its_periodic_images_ang": 10.01}, "parts_of_the_energy_eV": {"straining_the_slab": 0.06, "straining_the_adsorbate": 0.06, "joining_the_two_in_those_shapes": -0.55}, "rVV10's_term_within_the_whole_eV": -0.13, "bader_charges_e": {"net_on_the_adsorbate's_atoms": -0.05, "at_its_closest_bonds_before_and_after": {"adsorbate Cl": [-0.29, -0.46], "surface Hf (which had bonds to 7 O)": [2.71, 2.71]}}, "dipole_of_the_free_adsorbate_debye": 1.12, "shift_of_the_vacuum_level_on_adsorption_eV": 0.32, "vibrations": {"about": "Harmonic and unscaled. The slab is fixed. Modes against the surface are rough, and those under 100 cm⁻¹ aren't listed.", "free_per_cm": [2974], "adsorbed_per_cm": [2126, 737, 627], "change_of_zero_point_energy_on_adsorption_eV": 0.05}, "other_relaxed_structures": [{"binding": "Its Cl is near enough to the surface's Hf for a long or partial bond.", "closest_bonds": ["adsorbate Cl to surface Hf (which had bonds to 6 O), 3.26 Å"], "energy_from_the_same_zero_eV": -0.38}], "structure": {"about": "In Å, from the slab's nearest atom, with z along the outward normal.", "cell_ang": [[11.045, 0.0, 0.0], [-0.301, 10.819, 0.0], [0.0, 0.0, 28.0]], "adsorbate": ["Cl -1.92 0.35 2.18", "H -0.85 0.24 1.38"], "nearest_atoms_of_the_slab": ["O 0.00 0.00 0.00", "Hf -1.83 0.15 -1.17", "O -2.36 2.04 -0.57", "O -2.49 -1.67 -0.40", "Hf 0.98 -1.63 -0.70", "O 2.12 2.18 0.66", "Hf 1.37 1.78 -1.11", "O -0.50 1.47 -2.20", "O -4.11 0.25 -1.04", "O -0.49 -1.61 -2.09"]}}, "orbital_levels_from_the_vacuum_eV": {"about": "A thin slab's edges differ from a thick crystal's, and may be those of either face. An empty level within 1.2 eV of the vacuum is left out.", "r²SCAN+rVV10": {"clean_slab_over_the_whole_zone": {"highest_filled": -7.07, "lowest_empty": -2.8}, "free_adsorbate": {"highest_filled": -8.34}, "with_the_adsorbate_on_the_mesh": {"highest_filled": -7.4, "lowest_empty": -3.12, "shares_of_those_on_the_adsorbate": [0.0, 0.01]}}, "HSE06": {"clean_slab_over_the_whole_zone": {"highest_filled": -7.76, "lowest_empty": -2.43}, "free_adsorbate": {"highest_filled": -9.09}, "with_the_adsorbate_on_the_mesh": {"highest_filled": -8.1, "lowest_empty": -2.75, "shares_of_those_on_the_adsorbate": [0.0, 0.01]}}}, "runs_below": "They are those on the slab with its adsorbate, and any that ran out of memory. The references' had like inputs, and are left out with their warnings. The first steps were stopped after six on purpose, which the DFT code can call a failure.", "run_times": ["search for poses with the learned potential PET-MAD-S 1.6.0 and D3 (95 atoms): 971 s on 16 vCPUs (AMD EPYC).", "r²SCAN+rVV10 first steps from several poses in the DFT code, 5 runs (95 atoms): 226 to 449 s each on 8 vCPUs (AMD EPYC).", "r²SCAN+rVV10 relaxation, 8 runs (95 atoms): 70 to 313 s each on 8 vCPUs (AMD EPYC, Intel Xeon).", "relaxations with a learned potential, and not DFT (95 atoms): 20 s on one shared H100.", "r²SCAN+rVV10 forces at displaced structures, for vibrations, in the DFT code, 2 runs (95 atoms): 292 to 617 s each on 8 vCPUs (AMD EPYC).", "r²SCAN+rVV10 single point, 4 runs (95 atoms): 185 to 412 s each on 8 vCPUs (AMD EPYC).", "rev-vdW-DF2 and RPBE single points, 2 runs (95 atoms): 33 to 58 s each on 8 vCPUs (AMD EPYC).", "HSE06 single point (95 atoms): 394 s on 8 vCPUs (AMD EPYC).", "ωB97M-V single point (95 atoms): 1,977 s on 8 vCPUs (AMD EPYC).", "HSE06 single point (95 atoms): 17 s on one H200.", "ωB97M-V single point (95 atoms): 37 s on one H200."]}